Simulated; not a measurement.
{"formula": "K2Bi2US6", "space_group": "C2/m", "property": "refractive index and optical absorption", "method": {"name": "r²SCAN+rVV10 by independent particles, moved to HSE06's gap, without excitons, local fields, phonons or spin–orbit coupling", "program": "dft", "known_error": "We have no test on magnets, and in our tests on 54 other crystals with direct gaps over 1.2 eV, it missed the refractive index measured below the gap by 3% on average."}, "notes": ["Spin–orbit coupling, which is left out, splits a partly filled f shell, and may change the gap and this spectrum markedly.", "The onsets share the error of HSE06's gap. We have no test on such magnets, and in our tests on four magnetic dioxides of actinides HSE06 missed the measured gap by 0.3 eV on average.", "The remaining notes are on the crystal's structure and ground state.", "A partly filled 5f shell has several states in r²SCAN, and a calculation can end in one that is up to 0.1 eV per atom above the lowest, with another gap and another ranking of the magnetic orders.", "The ground state's moments on uranium are the spins alone, without the orbital moments that spin–orbit coupling brings. The real moments on uranium, and their order, may be quite different, or they may vanish.", "r²SCAN puts the filled 5f levels of uranium too high and the empty ones too low, so the real gap may be much wider than r²SCAN's.", "The ground state's two gaps alone don't show whether spin–orbit coupling has inverted the bands.", "With spin–orbit coupling a gap in r²SCAN+rVV10 is usually too narrow, unless the bands are inverted, so it needn't be nearer the real one than the gap without.", "r²SCAN+rVV10 can choose the wrong magnetic order, or give one to a crystal that really has none."], "caution": "Some of these results are doubtful; see the notes after them.", "values": {"refractive_index_at_long_wavelengths": 2.37, "electronic_permittivity": 5.6, "refractive_index_at_589_nm": 2.48, "refractive_index_at_589_nm_by_polarisation": {"perpendicular to the ab plane": 2.27, "along b": 2.57, "along a": 2.6}, "birefringence_at_long_wavelengths": 0.263, "birefringence_at_589_nm": 0.321, "abbe_number": null, "onset_of_direct_absorption_at_1_per_μm_eV": 3.15, "onset_above_band_gap_eV": 0.56, "onset_of_direct_absorption_at_10_per_μm_eV": 4.44, "direct_absorption_at_589_nm_per_μm": 0, "efficiency_of_an_ideal_solar_cell_0.5_μm_thick_by_direct_absorption_percent": 3.3}, "structure": {"cell": {"a": 7.071, "b": 12.147, "c": 7.772, "beta": 108.03}, "sites": [["K", "4g", 0, 0.1709, 0], ["Bi", "4h", 0, 0.3318, 0.5], ["U", "2c", 0, 0, 0.5], ["S", "4i", 0.2483, 0, 0.2964], ["S", "8j", 0.2322, 0.1624, 0.7056]], "relaxed_in": "r²SCAN+rVV10", "starting_structure": "a calculated one from the Alexandria database"}, "ground_state": {"method": "r²SCAN+rVV10", "program": "dft", "energy_above_hull_meV_per_atom": 9, "magnetic_order": "antiferromagnetic"}, "notes_on_the_results": {"notes": ["Every transition is moved up by 1.52 eV, which makes the least direct gap 2.60 eV, as in HSE06. That is also its band gap, to within 0.02 eV.", "The transition across r²SCAN+rVV10's least direct gap is forbidden or nearly so: its Kane energy 2|p|²/m is under 0.01 eV. The first transition at that point whose mean Kane energy is 1 eV or more lies 2.42 eV higher.", "Direct absorption that is under 1 per μm, but can still matter in a thick piece, begins at the least direct gap of 2.60 eV.", "Some polarisation reaches 1 per μm at 3.14 eV, and at 4.02 eV all of them do, a spread of 0.89 eV. The first polarisation lies at 8° from a and the last nearly perpendicular to the ab plane, 78° apart. In between, the strongest absorption falls back to 0.84 per μm, at 3.49 eV.", "Up to 10 eV, the mean ε₂, smoothed by 0.1 eV, has peaks of 13 at 5.5 eV and 4.1 at 9.2 eV.", "The mean index rises by 0.1000 from 656 to 486 nm, for an Abbe number of 14.9, which doesn't count, since the crystal absorbs at or near those wavelengths.", "Sunlight (AM1.5G) offers 5.2 mA/cm² above the band gap of 2.59 eV, of which a film 500 nm thick on a mirror, with no reflection at its front, absorbs 1.6. With only the radiative loss of a perfect absorber with that gap, a film's efficiency would be 3.3%. That is as uncertain as the absorption near the edge.", "The shift exceeds the gap that it corrects, so the strength of the absorption near the edge is uncertain. Where that absorption is strong, the index is uncertain too, even at long wavelengths. In a magnet one shift for all transitions is crude, and those within an ion's own shell, which colour many such crystals, are missing. With Bi and uranium, spin–orbit coupling could lower the edge by anything from almost nothing to about 1.2 eV, and no value from this spectrum is corrected for that. If p, d or f levels of Bi and uranium form a band edge, spin–orbit coupling mixes them, which can brighten a weak or forbidden transition, though not one that parity forbids, and can shrink the spread between polarisations. r²SCAN+rVV10 misplaces the f levels of uranium, so the transitions from or to them are unreliable.", "The remaining notes are on the crystal's structure and ground state.", "The spins lie 7.0 Å or more apart and hardly couple, so they would be paramagnetic at all but the lowest temperatures."]}, "run_times": {"this_property": ["HSE06 single point with band energies, 2 runs (22 atoms, 12 k-points, bands at 6 k-points, spin-polarised): 34 to 49 min each on 32 vCPUs (Intel Xeon).", "PBEsol+U single point, 2 runs (22 atoms, 4 k-points, spin-polarised): 24 s to 4.0 min each on 4 vCPUs (Intel Xeon).", "PBEsol+U search for the lowest filling of the orbitals (22 atoms, 4 k-points, spin-polarised, light settings): 3.2 min on 4 vCPUs (Intel Xeon).", "r²SCAN+rVV10 single point with independent-particle optics, 2 runs (22 atoms, 80 k-points, spin-polarised): 2.5 min (1 k-point for the optics, 59 empty bands) and 37 min (136 empty bands, k·p interpolation between the k-points) on 16 vCPUs (Intel Xeon).", "Together these used 55 vCPU-hours."]}}